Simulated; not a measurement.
{"formula": "In8GaSn5", "space_group": "I-4", "property": "orbital make-up of the electronic states", "method": {"name": "r²SCAN, with Löwdin's projections of the states", "program": "our DFT code", "known_error": "In our tests on 61 crystals, our DFT code and VASP agreed within 0.05 eV on a centre and 1 point on a share nine times in ten, but another choice of orbitals often changes a share by 10 to 60% of itself, and typically moves a centre by 0.1 eV, or by 0.3 for an early metal's d and 0.7 for a metal's p."}, "notes": ["Our DFT code projects the states on free atoms' orbitals, made orthogonal by Löwdin's method, and our own script averages over energy, so counts and shares are approximate.", "A shell's centre is the mean energy of the middle 80% of its filled states, over all its element's atoms, and its marks are the means around their 10% and 90% points. Its count includes its share of the bonds, so a formally empty shell has one too.", "Energies are from the Fermi level, and states are counted down to −17 eV. A shell may have gaps between its marks, so its centre is a mean and needn't be a level. Weight in a distant band can pull a mark far out, and the centre too.", "Densities of states are of both spins, and are converged to about 5%, except beside narrow peaks and in dips. Those at the Fermi level are averaged over about 0.1 eV, so beside a steep edge they take in its tail.", "The rest of the states lies in shells that aren't named, such as most elements' outer s, or in no orbital, as between the atoms.", "These states are calculated without spin–orbit coupling, which would split In 5p and Sn 5p.", "The remaining notes are on the crystal's structure and ground state.", "r²SCAN puts grey tin, the reference for Sn, about 0.1 eV per atom too far below white tin, the metal (against the real difference in Mehl et al., arXiv:2010.07168). So a metal's formation energy can be about 0.1 eV too high for each Sn atom, as our fit to measured intermetallics also finds, with a wide scatter. That changes its energy above the hull only where elemental Sn is a competing phase."], "caution": "The crystal's structure or ground state is in some doubt; see the notes after the results.", "structure": {"cell": {"a": 9.577, "c": 8.36}, "sites": [["In", "8g", -0.0007, 0.1643, 0.3002], ["In", "8g", 0.1085, 0.2955, 0.9638], ["Ga", "2a", 0, 0, 0], ["Sn", "2c", 0, 0.5, 0.25], ["Sn", "8g", 0.1147, 0.3089, 0.5964]], "relaxed_in": "r²SCAN", "starting_structure": "a calculated one from the Alexandria database"}, "values": {"filled_shells": {"In 5s": {"electrons_per_atom": 1.3, "centre_eV": -4.78, "lower_mark_eV": -8.8, "upper_mark_eV": -1.2}, "In 5p": {"electrons_per_atom": 1.7, "centre_eV": -3.71, "lower_mark_eV": -8.6, "upper_mark_eV": -0.6}, "Ga 4s": {"electrons_per_atom": 1.3, "centre_eV": -5.58, "lower_mark_eV": -9.0, "upper_mark_eV": -1.4}, "Ga 4p": {"electrons_per_atom": 1.9, "centre_eV": -3.61, "lower_mark_eV": -7.5, "upper_mark_eV": -0.5}, "Sn 5s": {"electrons_per_atom": 1.5, "centre_eV": -6.73, "lower_mark_eV": -9.5, "upper_mark_eV": -2.2}, "Sn 5p": {"electrons_per_atom": 2.4, "centre_eV": -2.83, "lower_mark_eV": -6.9, "upper_mark_eV": -0.5}}, "states_at_the_fermi_level_per_eV_per_atom": 0.55, "mean_states_per_eV_per_atom_in_ranges_from_the_fermi_level": {"−1.5 to 0 eV": 0.48, "−0.3 to 0 eV": 0.5, "0 to 0.3 eV": 0.51, "0 to 1.5 eV": 0.49}, "shares_at_the_fermi_level_percent": {"Sn 5p": 37, "In 5p": 36, "In 5s": 13, "Ga 4p": 6, "Sn 5s": 5, "Ga 4s": 1, "the rest": 2}, "states_at_the_fermi_level_per_eV_per_atom_of_its_element": {"In 5s": 0.13, "In 5p": 0.34, "Ga 4s": 0.095, "Ga 4p": 0.45, "Sn 5s": 0.079, "Sn 5p": 0.57}}, "ground_state": {"method": "r²SCAN", "program": "our DFT code", "energy_above_hull_meV_per_atom": 107, "magnetic_order": "none"}, "notes_on_the_results": {"notes": ["Within 1.5 eV of the Fermi level the density of states, per eV and atom and averaged over about 0.1 eV, is highest (0.55) at the Fermi level. Within 1.5 eV of the Fermi level it is lowest (0.42) at −0.95 eV.", "The remaining notes are on the crystal's structure and ground state.", "The crystal's relaxation moved far from the starting structure."]}, "run_times": {"this_property": ["Our DFT code, r²SCAN single point with density of states (14 atoms, 6×6×6 k-mesh, 11×11×11 k-mesh for the density of states): 3.6 min on 16 vCPUs (Intel Xeon)."]}}